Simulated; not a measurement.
{"formula": "BaAgZrF7", "space_group": "Pnma", "property": "relaxed structure and formation energy", "method": {"name": "r²SCAN", "program": "dft", "known_error": "On oxides and halides in our tests, it missed measured formation enthalpies by 0.07 eV per atom and volumes by 1% on average. Its competing phases and elements may have used any of our builds. Put on one zero, their energies agreed within 0.13 meV per atom in nine of ten, but about one magnetic run in fifty ended in another state."}, "notes": ["A learned potential took the relaxation's first steps, and DFT finished it. No distortion of lower symmetry was looked for, except any that an order of spins or orbitals brings, so the crystal may be unstable against one.", "The hull is built from a list of measured and predicted phases of these elements, in the same method. Most of those were relaxed by a learned potential and then loosely by DFT, which in a few left the potential's cell as it was.", "In our tests the cohesive energies of 22 transition metals missed by 0.4 eV per atom on average, and a compound carries its elements' errors in proportion.", "A label such as F1 counts that element's sites, in the structure's order.", "Our list of phases has no other structure of this formula, so none was compared.", "r²SCAN puts Cu's and Ag's filled d levels too high, so such a compound's gap is typically 1 to 2 eV too narrow, and can close."], "structure": {"cell": {"a": 9.195, "b": 5.592, "c": 11.431}, "sites": [["Ag", "4c", 0.1321, 0.25, 0.0525], ["Ba", "4c", 0.0361, 0.25, 0.6731], ["Zr", "4c", 0.2406, 0.25, 0.357], ["F", "4c", 0.0146, 0.25, 0.3275], ["F", "8d", 0.086, 0.5199, 0.8809], ["F", "8d", 0.1622, 0.014, 0.4804], ["F", "8d", 0.2142, 0.5016, 0.2266]], "relaxed_in": "r²SCAN", "before_relaxation": {"source": "a guess, made by putting other elements into another crystal's structure, and relaxing or resizing it with learned potentials", "space_group": "Pnma", "cell": {"a": 9.213, "b": 5.584, "c": 11.407}, "sites": [["Ag", "4c", 0.1318, 0.25, 0.0524], ["Ba", "4c", 0.0367, 0.25, 0.6736], ["Zr", "4c", 0.2402, 0.25, 0.3571], ["F", "4c", 0.0147, 0.25, 0.3277], ["F", "8d", 0.086, 0.5204, 0.8819], ["F", "8d", 0.1627, 0.0132, 0.4806], ["F", "8d", 0.2144, 0.5016, 0.2264]]}}, "values": {"formation_energy_eV_per_atom": -3.575, "energy_above_hull_meV_per_atom": 2, "cohesive_energy_eV_per_atom": 5.25, "band_gap_eV": 4.04, "gap_is_direct": true, "least_direct_gap_eV": 4.04, "density_g_per_cm3": 5.3, "volume_Å3_per_atom": 14.69, "magnetic_order": "none", "dimensions_of_bonding": 3, "is_polar": false, "nearest_neighbours_Å": {"Zr–F": 2.06, "Ag–F": 2.5, "Ba–F": 2.75}, "neighbours": {"Ag": "8 F at 2.50 to 2.55 Å [AgF₈ cube]", "Ba": "12 F at 2.75 to 2.93 Å", "Zr": "7 F (4 at 2.06, 2 at 2.07 and 1 at 2.10 Å)", "F1": "1 Zr at 2.10 Å and 2 Ba at 2.83 Å", "F2": "1 Zr at 2.07 Å, 2 Ag at 2.50 and 2.51 Å and 1 Ba at 2.85 Å", "F3 and F4": "1 Zr at 2.06 Å, 1 Ag at 2.54 to 2.55 Å and 2 Ba at 2.75 to 2.93 Å"}, "shortest_distances_of_other_pairs_Å": {"Ag–Zr": 3.62, "Ba–Zr": 3.8, "Ag–Ag": 3.89}, "lowest_mixture_of_other_formulas": [{"formula": "Ba2ZrF8", "space_group": "Pnma", "share_of_atoms": 0.55, "formation_energy_eV_per_atom": -4.216, "structure_is_from": "the Materials Project"}, {"formula": "Ag2ZrF6", "space_group": "C2/c", "share_of_atoms": 0.45, "formation_energy_eV_per_atom": -2.796, "structure_is_by_analogy": true}], "energy_above_that_mixture_meV_per_atom": 2}, "notes_on_the_results": {"notes": ["Through its 8 F, Ag shares edges with 2 Ag, 6 Ba and 4 Zr. Through its 12 F, Ba shares faces with 2 Zr, edges with 6 Ag, 4 Ba and 3 Zr, and corners with 2 Ba. Through its 7 F, Zr shares faces with 2 Ba, and edges with 4 Ag and 3 Ba.", "The formation energy is relative to fcc Ag, bcc Ba, ω-Zr (lower in r²SCAN than its usual form) and F₂ molecules.", "The relaxed crystal is itself among the listed phases, one built by analogy with a form of NaBaZrF₇.", "No moments survive from a start with parallel spins.", "The band gap is direct, at Γ."]}, "run_times": {"relaxation_and_ground_state": ["The learned potential PET-MAD, first guess at the structure, which DFT may not use (40 atoms): 16 s on 4 vCPUs (AMD EPYC).", "r²SCAN single point, 2 runs (40 atoms): 16 s (16 k-points, spin-polarised) and 22 s (72 k-points) on 16 vCPUs (AMD EPYC).", "r²SCAN relaxation (40 atoms, 16 k-points, 5 steps): 18 s on 16 vCPUs (AMD EPYC).", "r²SCAN single point with band energies, 2 runs (40 atoms, 16 k-points): 16 s (bands at 12 k-points) and 27 s (bands at 42 k-points) on 16 vCPUs (AMD EPYC).", "Together these used 27 vCPU-minutes."]}}